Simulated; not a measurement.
{"formula": "MnCo6P4", "space_group": "P-6m2", "property": "magnetic ground state among collinear orders", "method": {"name": "r²SCAN", "program": "dft", "known_error": "On metals of V to Ni other than oxides and halides in our tests, it told rightly whether a magnet has a net moment or is an antiferromagnet in 82 of 96, made strong magnets' net moments 14% too large on average, and gave moments to 13 of 22 that have no magnetic order. Its competing phases and elements may have used any of our builds. Put on one zero, their energies agreed within 0.13 meV per atom in nine of ten, but about one magnetic run in fifty ended in another state."}, "notes": ["The moments are spins alone, and a site's is that within a sphere whose radius is about 0.4 of its atom's shortest bond.", "A label such as Co1 counts that element's sites, in the structure's order.", "r²SCAN puts the magnetic metals Cr, Fe and Co too low in energy beside many of their compounds, so one that has been made can seem unstable, most of all where that element is among its competing phases.", "Plain r²SCAN's moments in the antiferromagnetic metals that we tested were about right where the measured ones are large, but 1 to 2 μB too high where those are about 2 μB or less. Plain r²SCAN also gives moments, small or large, to many metals that have no magnetic order."], "caution": "Some of these results are doubtful; see the notes after them.", "values": {"magnetic_order": "antiferromagnetic", "kind_of_order_is_decided_in_this_method": true, "net_moment_μB_per_formula_unit": 0.0, "site_moments_μB": {"Mn": [3.9, -3.9], "Co1": [0.71, -0.71, 0.49, -0.49]}, "list_of_orders": [{"order": "the ground state's order (spins opposed in all of the Mn–Mn pairs at 3.32 Å and 2/3 at 6.48 Å)", "energy_meV_per_magnetic_atom": -9.9}, {"order": "spins opposed in none of the Mn–Mn pairs at 3.32 Å and 2/3 at 6.48 Å", "energy_meV_per_magnetic_atom": -2.0}, {"order": "parallel spins", "energy_meV_per_magnetic_atom": 0}, {"order": "parallel spins on Mn with Co1 opposed", "energy_meV_per_magnetic_atom": 2.2}]}, "structure": {"cell": {"a": 6.488, "c": 3.321}, "sites": [["Mn", "1a", 0, 0, 0], ["Co", "3j", 0.5358, 0.4642, 0], ["Co", "3k", 0.1979, 0.8021, 0.5], ["P", "1c", "1/3", "2/3", 0], ["P", "3k", 0.8165, 0.1835, 0.5]], "relaxed_in": "r²SCAN", "starting_structure": "a calculated one from the Alexandria database"}, "ground_state": {"method": "r²SCAN", "program": "dft", "energy_above_hull_meV_per_atom": 8}, "notes_on_the_results": {"notes": ["By their coarse meshes of k-points, the list's energies can be several meV off.", "Spins are parallel out to 3.27 Å, and opposed in all of the Co1–Co1 pairs at 3.32 Å and in all of the Mn–Mn pairs at 3.32 Å. That leaves out the Co atoms with smaller moments. The spins form alternating (101) layers, 2.9 Å apart.", "This is the lowest state found from ten collinear starts. The list's distances and energies, per magnetic atom, are from rougher runs with fewer k-points, on the structure relaxed from parallel spins. With the two compared states relaxed and with the full k-points, this state lies 18.4 meV per magnetic atom below parallel spins. The list leaves out further states, from +1.3 up. The atoms that count as magnetic here are all of the Mn and 1/6 of the Co.", "By our own fit to the orders' energies, the couplings compete. So a non-collinear order, which this search leaves out, is likely to be lower."]}}